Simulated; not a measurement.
{"formula": "CaCuW2O8", "space_group": "P-1", "property": "magnetic ground state among collinear orders", "method": {"name": "r²SCAN+U (U = 3 eV on Cu and 3 eV on W)", "program": "dft", "known_error": "It can choose the wrong order, or give one to a crystal that really has none, and on three antiferromagnets of divalent Cu in our tests, r²SCAN with a U made the strongest coupling 1.3 to 1.9 times the measured one. Its competing phases and elements may have used any of our builds. Put on one zero, their energies agreed within 0.13 meV per atom in nine of ten, but about one magnetic run in fifty ended in another state."}, "notes": ["The moments are spins alone, and a site's is that within a sphere whose radius is about 0.4 of its atom's shortest bond.", "A label such as O1 counts that element's sites, in the structure's order.", "The values with spin–orbit coupling rest on a further run, with no atom moved and the spins started along c. All the others leave it out.", "In our tests on ten oxides and oxychlorides of divalent Cu, the gap in r²SCAN with a U missed measured ones by 0.4 eV on average, and was from 1.0 too narrow to 0.4 too wide."], "caution": "Some of these results are doubtful; see the notes after them.", "values": {"magnetic_order": "antiferromagnetic", "kind_of_order_is_decided_in_this_method": true, "net_moment_μB_per_formula_unit": 0.0, "site_moments_μB": {"Cu": [0.7, -0.7], "O1": [0.05, -0.05], "O3": [0.05, -0.05]}, "with_spin_orbit": {"sizes_of_spin_moments_μB": {"Cu": 0.7}}, "without_it_on_the_same_k_points": {"sizes_of_spin_moments_μB": {"Cu": 0.71}}, "list_of_orders": [{"order": "the ground state's order (spins opposed in all of the Cu–Cu pairs at 4.87 Å, none at 5.94 Å and half at 6.11 Å)", "energy_meV_per_magnetic_atom": -9.1}, {"order": "spins opposed in all of the Cu–Cu pairs at 4.87 Å, none at 5.94 Å and all at 6.11 Å", "energy_meV_per_magnetic_atom": -9.0}, {"order": "spins opposed in none of the Cu–Cu pairs at 4.87 Å, all at 5.94 Å and half at 6.11 Å", "energy_meV_per_magnetic_atom": -8.5}, {"order": "spins opposed in none of the Cu–Cu pairs at 4.87 Å, all at 5.94 Å and all at 6.11 Å", "energy_meV_per_magnetic_atom": -8.5}, {"order": "parallel spins", "energy_meV_per_magnetic_atom": 0}]}, "structure": {"cell": {"a": 4.867, "b": 5.945, "c": 6.105, "alpha": 68.47, "beta": 88.54, "gamma": 67.98}, "sites": [["Ca", "1a", 0, 0, 0], ["Cu", "1f", 0.5, 0, 0.5], ["W", "2i", 0.2449, 0.5191, 0.6725], ["O", "2i", 0.161, 0.2985, 0.4873], ["O", "2i", 0.2023, 0.3034, 0.9446], ["O", "2i", 0.2851, 0.7813, 0.7332], ["O", "2i", 0.3571, 0.6995, 0.3235]], "relaxed_in": "r²SCAN+U (U = 3 eV on Cu and 3 eV on W)", "starting_structure": "a calculated one from the Alexandria database"}, "ground_state": {"method": "r²SCAN+U", "program": "dft", "energy_above_hull_meV_per_atom": 36}, "notes_on_the_results": {"notes": ["By their coarse meshes of k-points, the list's energies can be several meV off.", "Spins are opposed in all of the Cu–Cu pairs at 4.87 Å and in none at 5.94 Å. The spins form alternating (100) layers, 4.5 Å apart.", "This is the lowest state found from nine collinear starts. The list's distances and energies, per Cu, are from rougher runs with fewer k-points, on the structure relaxed from parallel spins. With the full k-points, and relaxed only where that promised a gain, this state lies 9.1 meV per Cu below parallel spins. Relaxing this order promised next to no gain, so its structure is the one to which the parallel start relaxed. The list leaves out further states, from −3.0 up.", "The electrons with a U may settle in several states, and this is the lowest that a search found in this cell."]}}